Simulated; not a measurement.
{"formula": "Ga7Al", "space_group": "Fm-3m", "property": "orbital make-up of the electronic states", "method": {"name": "r²SCAN, with Löwdin's projections of the states", "program": "our DFT code", "known_error": "In our tests on 61 crystals, our DFT code and VASP agreed within 0.05 eV on a centre and 1 point on a share nine times in ten, but another choice of orbitals often changes a share by 10 to 60% of itself, and typically moves a centre by 0.1 eV, or by 0.3 for an early metal's d and 0.7 for a metal's p."}, "notes": ["Our DFT code projects the states on free atoms' orbitals, made orthogonal by Löwdin's method, and our own script averages over energy, so counts and shares are approximate.", "A shell's centre is the mean energy of the middle 80% of its filled states, over all its element's atoms, and its marks are the means around their 10% and 90% points. Its count includes its share of the bonds, so a formally empty shell has one too.", "Energies are from the Fermi level, and states are counted down to −17 eV. A shell may have gaps between its marks, so its centre is a mean and needn't be a level. Weight in a distant band can pull a mark far out, and the centre too.", "Densities of states are of both spins, and are converged to about 5%, except beside narrow peaks and in dips. Those at the Fermi level are averaged over about 0.1 eV, so beside a steep edge they take in its tail.", "The rest of the states lies in shells that aren't named, such as most elements' outer s, or in no orbital, as between the atoms."], "values": {"filled_shells": {"Ga 4s": {"electrons_per_atom": 1.2, "centre_eV": -5.26, "lower_mark_eV": -10.2, "upper_mark_eV": -1.0}, "Ga 4p": {"electrons_per_atom": 1.8, "centre_eV": -4.58, "lower_mark_eV": -9.6, "upper_mark_eV": -0.8}, "Al 3p": {"electrons_per_atom": 1.7, "centre_eV": -4.87, "lower_mark_eV": -9.9, "upper_mark_eV": -0.9}}, "states_at_the_fermi_level_per_eV_per_atom": 0.42, "mean_states_per_eV_per_atom_in_ranges_from_the_fermi_level": {"−1.5 to 0 eV": 0.35, "−0.3 to 0 eV": 0.38, "0 to 0.3 eV": 0.41, "0 to 1.5 eV": 0.39}, "shares_at_the_fermi_level_percent": {"Ga 4p": 57, "Ga 4s": 28, "Al 3p": 7, "the rest": 8}, "states_at_the_fermi_level_per_eV_per_atom_of_its_element": {"Ga 4s": 0.13, "Ga 4p": 0.27, "Al 3p": 0.22}}, "structure": {"cell": {"a": 8.245}, "sites": [["Ga", "4a", 0, 0, 0], ["Ga", "24d", 0, 0.25, 0.25], ["Al", "4b", 0.5, 0.5, 0.5]], "relaxed_in": "r²SCAN", "starting_structure": "a calculated one from the Alexandria database"}, "ground_state": {"method": "r²SCAN", "program": "our DFT code", "energy_above_hull_meV_per_atom": 140, "magnetic_order": "none"}, "notes_on_the_results": {"notes": ["Within 1.5 eV of the Fermi level the density of states, per eV and atom and averaged over about 0.1 eV, is highest (0.42) at +0.10 eV. Within 1.5 eV of the Fermi level it is lowest (0.27) at −0.60 eV."]}, "run_times": {"this_property": ["Our DFT code, r²SCAN single point with density of states (8 atoms, 8×8×8 k-mesh, 14×14×14 k-mesh for the density of states): 17 s on 4 vCPUs (AMD EPYC)."]}}